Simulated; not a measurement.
{"formula": "HgGeSe", "space_group": "Pmn2_1", "property": "Seebeck coefficient against doping and temperature", "of": {"carriers": "holes"}, "method": {"name": "Boltzmann equation at a constant relaxation time, on r²SCAN's bands with spin–orbit coupling and without rVV10", "program": "The DFT code and BoltzTraP2 26.3.1", "known_error": "In our tests on 18 doped crystals with gaps under 1 eV in r²SCAN, it missed 76 measured coefficients by 24 μV/K in the median, and nine in ten by under 100."}, "notes": ["BoltzTraP2 interpolated the bands from 563 k-points that symmetry leaves distinct, and misses further points near the edges by about 2 meV.", "The undoped values hang on the gap, and the coefficient above all on the assumption that electrons and holes have the same relaxation time. At 300 K they hold only for a perfect crystal, since a real one's defects can outnumber so few carriers.", "Each mass is that of one parabolic band with as many holes and the same conductivity or Seebeck coefficient. Those are of the holes alone, and count the undoped crystal's own among them.", "The values without an axis are for grains of all orientations side by side.", "While one sign of carrier conducts, the coefficient depends on how the relaxation time changes with energy, and not on its length. The second set of values has scattering in proportion to the density of states, which in doped crystals missed measurements by more, nearly always falling short, and sometimes had the wrong sign.", "The highest power factor is sought among the dopings of 10¹⁷ to 10²¹ per cm³ that give the coefficient the carriers' own sign, and leave the Fermi level within 0.5 eV of the gap.", "Doping only moves the Fermi level in the static crystal's bands, which is crude at 10²¹ per cm³. Phonon drag and polarons are left out, and whether the crystal can be so doped or so heated isn't calculated."], "caution": "Some of these results are doubtful; see the notes after them.", "structure": {"cell": {"a": 3.644, "b": 7.457, "c": 5.806}, "sites": [["Hg", "2a", 0, 0.0284, 0], ["Ge", "2a", 0, 0.6318, 0.353], ["Se", "2a", 0, 0.6026, 0.7954]], "relaxed_in": "r²SCAN+rVV10", "starting_structure": "a calculated one from the Alexandria database"}, "values": {"net_doping_per_cm3": [1e+18, 1e+19, 1e+20, 1e+21], "seebeck_coefficient_microvolt_per_K": {"300 K": [542, 345, 158, 48], "600 K": [-3, 377, 238, 90], "900 K": [-91, 48, 273, 123]}, "seebeck_coefficient_with_scattering_by_density_of_states_microvolt_per_K": {"300 K": [493, 301, 125, 10], "600 K": [-287, 201, 188, 41], "900 K": [-236, -193, 168, 74]}, "seebeck_coefficient_by_axis_microvolt_per_K": {"a": {"300 K": [530, 336, 157, 57], "600 K": [-265, 284, 248, 105], "900 K": [-246, -163, 257, 141]}, "b": {"300 K": [549, 352, 161, 53], "600 K": [174, 406, 242, 96], "900 K": [52, 189, 288, 130]}, "c": {"300 K": [537, 341, 154, 34], "600 K": [73, 379, 226, 67], "900 K": [-59, 80, 255, 95]}}, "conductivity_over_relaxation_time_1e18_per_ohm_m_s": {"300 K": [0.055, 0.55, 5.5, 46], "600 K": [0.25, 0.56, 5.2, 45], "900 K": [1.6, 1.5, 5.0, 43]}, "conductivity_over_relaxation_time_by_axis_1e18_per_ohm_m_s": {"a": {"300 K": [0.026, 0.26, 2.4, 24], "600 K": [0.25, 0.29, 2.4, 24], "900 K": [1.8, 1.4, 2.6, 24]}, "b": {"300 K": [0.083, 0.83, 8.5, 75], "600 K": [0.29, 0.86, 8.1, 74], "900 K": [1.7, 1.8, 7.9, 72]}, "c": {"300 K": [0.057, 0.57, 5.5, 40], "600 K": [0.21, 0.54, 5.0, 36], "900 K": [1.2, 1.2, 4.4, 33]}}, "undoped_seebeck_coefficient_microvolt_per_K": {"300 K": -212, "600 K": -127, "900 K": -105}, "undoped_seebeck_coefficient_with_scattering_by_density_of_states_microvolt_per_K": {"300 K": -561, "600 K": -327, "900 K": -238}, "undoped_seebeck_coefficient_by_axis_microvolt_per_K": {"a": {"300 K": -550, "600 K": -327, "900 K": -252}, "b": {"300 K": 34, "600 K": 45, "900 K": 35}, "c": {"300 K": -48, "600 K": -58, "900 K": -74}}, "undoped_conductivity_over_relaxation_time_1e18_per_ohm_m_s": {"300 K": 0.0025, "600 K": 0.27, "900 K": 1.6}, "undoped_conductivity_over_relaxation_time_by_axis_1e18_per_ohm_m_s": {"a": {"300 K": 0.0029, "600 K": 0.31, "900 K": 1.9}, "b": {"300 K": 0.0027, "600 K": 0.28, "900 K": 1.7}, "c": {"300 K": 0.002, "600 K": 0.21, "900 K": 1.2}}, "undoped_carriers_of_each_sign_per_cm3": {"300 K": 1.5e+16, "600 K": 1.6e+18, "900 K": 1e+19}, "fermi_level_below_the_valence_band_top_eV": {"300 K": [-0.1, -0.04, 0.04, 0.23], "600 K": [-0.21, -0.13, 0.0, 0.22], "900 K": [-0.24, -0.21, -0.06, 0.2]}, "conductivity_mass_in_electron_masses": {"300 K": [0.51, 0.51, 0.52, 0.61], "600 K": [0.54, 0.54, 0.55, 0.63], "900 K": [0.58, 0.58, 0.59, 0.66]}, "seebeck_mass_in_electron_masses": {"300 K": [1.5, 1.5, 1.4, 1.6], "600 K": [1.4, 1.4, 1.4, 1.6], "900 K": [1.5, 1.5, 1.5, 1.6]}, "highest_power_factor_over_relaxation_time_1e10_W_per_m_K2_s": {"300 K": 14, "600 K": 37, "900 K": 66}, "doping_at_that_power_factor_per_cm3": {"300 K": 1e+20, "600 K": 5e+20, "900 K": 8e+20}, "seebeck_coefficient_at_that_power_factor_microvolt_per_K": {"300 K": 150, "600 K": 122, "900 K": 140}, "gap_of_these_bands_eV": 0.38}, "ground_state": {"method": "r²SCAN+rVV10", "program": "dft", "energy_above_hull_meV_per_atom": 83, "magnetic_order": "none"}, "notes_on_the_results": {"notes": ["The undoped crystal's own electrons and holes change the coefficient by 10 μV/K or more up to 10¹⁹ per cm³ at 600 K and up to 10²⁰ at 900 K, and the second set's often at heavier doping and lower temperature too. Those values, of which some even have their sign reversed, hang on the gap, and on giving electrons and holes the same relaxation time. r²SCAN usually makes a gap too narrow. HSE06 gives these bands a gap of 0.45 eV.", "The bands have a gap of 0.38 eV, against a gap of 0.48 eV without spin–orbit coupling.", "Within 0.3 eV of their top, the valence bands have maxima at a point near k = (0.08, 0, 0.29) (4 valleys), at a point near k = (0.04, 0, 0.32) (2 valleys, in one spin–orbit branch, 0.22 eV lower) and at a point near k = (0, 0, 0.32) (2 valleys, in one spin–orbit branch, 0.23 eV lower). Here k is in the reciprocal axes of the conventional cell. Valleys with a barrier of under 15 meV between them count as one. Where the coupling parts the spins, a valley that is named for a point may lie beside it.", "The remaining notes are on the crystal's structure and ground state.", "The crystal's relaxation moved far from the starting structure.", "Another structure of this formula, one from Alexandria in space group P2_1/m, lies 12 meV per atom below the crystal.", "In r²SCAN+rVV10, a gap as narrow as this crystal's is often half the real one, or less."]}, "run_times": {"this_property": ["r²SCAN single point, 2 runs (6 atoms): 8 s (60 k-points) and 14 s (240 k-points) on 4 vCPUs (AMD EPYC).", "r²SCAN single point with band energies, 5 runs (6 atoms, 144 k-points): from 11 s (bands at 10 k-points) to 23 s (bands at 164 k-points) on 4 vCPUs (AMD EPYC), summing to 72 s.", "r²SCAN+SOC single point with band energies, 4 runs (6 atoms, 120 k-points): from 23 s (bands at 54 k-points) to 58 s (bands at 252 k-points) on 16 vCPUs (AMD EPYC), summing to 2.7 min.", "BoltzTraP2, band interpolation and Boltzmann transport (6 atoms, 10 bands, 563 irreducible k-points): 23 s on 4 vCPUs (Intel Xeon).", "BoltzTraP2, band interpolation and search for valleys (6 atoms, 10 bands, 563 irreducible k-points): 24 s on 4 vCPUs (Intel Xeon).", "Together these used 53 vCPU-minutes."]}}